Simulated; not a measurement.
{"formula": "Ba6OSe3S2", "space_group": "C2/m", "property": "Seebeck coefficient against doping and temperature", "of": {"carriers": "holes"}, "method": {"name": "Boltzmann equation at a constant relaxation time, on HSE06's bands with spin–orbit coupling, as our own script fitted them to its levels and r²SCAN's", "program": "The DFT code and BoltzTraP2 26.3.1", "known_error": "In our only tests with gaps over 1 eV in r²SCAN, on three oxides and TiCoSb, whose gaps reach 2.2 eV, it fell short of all 14 measured coefficients, typically by a third. Our checks add no k-points between the lines that a note describes, so a value can occasionally be off by several times what they show, above all where many bands cross near an edge, as in a supercell."}, "notes": ["Each mass is that of one parabolic band with as many holes and the same conductivity or Seebeck coefficient.", "The values without an axis are for grains of all orientations side by side. In so low a symmetry the axes are the conductivity's principal ones, which are found anew at each doping and temperature.", "While one sign of carrier conducts, the coefficient depends on how the relaxation time changes with energy, and not on its length. The second set of values has scattering in proportion to the density of states, which in doped crystals missed measurements by more, nearly always falling short, and sometimes had the wrong sign.", "Doping only moves the Fermi level in the static crystal's bands, which is crude at 10²¹ per cm³. Phonon drag and polarons are left out, and whether the crystal can be so doped or so heated isn't calculated.", "The remaining notes are on the crystal's structure and ground state.", "The gap in r²SCAN+rVV10 is typically 20 to 30% too narrow, by our tests."], "values": {"net_doping_per_cm3": [1e+18, 1e+19, 1e+20, 1e+21], "seebeck_coefficient_microvolt_per_K": {"300 K": [492, 301, 150, 73], "600 K": [644, 448, 265, 130], "900 K": [730, 532, 339, 170]}, "seebeck_coefficient_with_scattering_by_density_of_states_microvolt_per_K": {"300 K": [398, 208, 65, -4], "600 K": [523, 327, 146, 27], "900 K": [605, 408, 216, 64]}, "seebeck_coefficient_by_axis_microvolt_per_K": {"best conducting": {"300 K": [488, 296, 141, 83], "600 K": [630, 433, 250, 141], "900 K": [714, 516, 323, 181]}, "second": {"300 K": [492, 302, 156, 64], "600 K": [659, 462, 280, 119], "900 K": [744, 547, 353, 158]}, "third": {"300 K": [502, 311, 157, 70], "600 K": [650, 453, 268, 126], "900 K": [732, 534, 341, 171]}}, "conductivity_over_relaxation_time_1e18_per_ohm_m_s": {"300 K": [0.031, 0.3, 2.7, 19], "600 K": [0.023, 0.23, 2.2, 17], "900 K": [0.018, 0.18, 1.7, 14]}, "conductivity_over_relaxation_time_by_axis_1e18_per_ohm_m_s": {"best conducting": {"300 K": [0.042, 0.41, 3.5, 21], "600 K": [0.029, 0.29, 2.7, 19], "900 K": [0.021, 0.2, 2.0, 17]}, "second": {"300 K": [0.029, 0.29, 2.5, 21], "600 K": [0.023, 0.23, 2.2, 18], "900 K": [0.019, 0.19, 1.9, 15]}, "third": {"300 K": [0.022, 0.22, 2.0, 15], "600 K": [0.018, 0.18, 1.7, 13], "900 K": [0.014, 0.14, 1.3, 11]}}, "fermi_level_below_the_valence_band_top_eV": {"300 K": [-0.08, -0.01, 0.07, 0.21], "600 K": [-0.23, -0.11, 0.01, 0.18], "900 K": [-0.43, -0.25, -0.07, 0.14]}, "conductivity_mass_in_electron_masses": {"300 K": [0.91, 0.93, 1.1, 1.5], "600 K": [1.2, 1.2, 1.3, 1.7], "900 K": [1.6, 1.6, 1.6, 2.0]}, "seebeck_mass_in_electron_masses": {"300 K": [0.99, 1.0, 1.3, 2.5], "600 K": [1.6, 1.6, 1.8, 2.5], "900 K": [2.1, 2.1, 2.1, 2.5]}, "highest_power_factor_over_relaxation_time_1e10_W_per_m_K2_s": {"300 K": 10, "600 K": 28, "900 K": 42}, "doping_at_that_power_factor_per_cm3": {"300 K": 1e+21, "600 K": 1e+21, "900 K": 1e+21}, "seebeck_coefficient_at_that_power_factor_microvolt_per_K": {"300 K": 73, "600 K": 130, "900 K": 170}, "with_a_coefficient_of_at_least_100_microvolt_per_K": {"highest_power_factor_over_relaxation_time_1e10_W_per_m_K2_s": {"300 K": 7.8}, "doping_at_that_power_factor_per_cm3": {"300 K": 3e+20}, "seebeck_coefficient_at_that_power_factor_microvolt_per_K": {"300 K": 100}}, "gap_of_these_bands_eV": 2.65}, "structure": {"cell": {"a": 19.565, "b": 4.5, "c": 9.032, "beta": 103.54}, "sites": [["Ba", "4i", 0.1526, 0, 0.0807], ["Ba", "4i", 0.1689, 0, 0.5812], ["Ba", "4i", 0.4999, 0, 0.7749], ["O", "2a", 0, 0, 0], ["Se", "2c", 0, 0, 0.5], ["Se", "4i", 0.3305, 0, 0.1628], ["S", "4i", 0.3362, 0, 0.6701]], "relaxed_in": "r²SCAN+rVV10", "starting_structure": "a calculated one from the Alexandria database"}, "ground_state": {"method": "r²SCAN+rVV10", "program": "dft", "energy_above_hull_meV_per_atom": 81, "magnetic_order": "none"}, "notes_on_the_results": {"notes": ["The bands are r²SCAN's, corrected by a fit to HSE06's own levels at 36 k-points. Near the edges the fit misses a point that is left out of it by about 5 meV, on average.", "The bands have a gap of 2.65 eV, against a gap of 2.16 eV in r²SCAN with spin–orbit coupling.", "Within 0.3 eV of their top, the valence bands have maxima at Γ (one valley), at Γ (one valley, 0.10 eV lower), at the zone-boundary point k = (1, 0, 0) (one valley, 0.17 eV lower), at Γ (one valley, 0.24 eV lower) and further off at other points. Here k is in the reciprocal axes of the conventional cell. Valleys with a barrier of under 15 meV between them count as one. Where two bands cross, the interpolation can make the crossing look like a valley.", "The sums count the calculated bands' states within 1.2 eV of the band edges, with BoltzTraP2's limit on the Fermi function's argument (fd._FD_XMAX) set to 60. For the second set, our script finds the mean squared velocity at each energy in bins of 0.005 meV, on up to eight randomly shifted k-meshes.", "BoltzTraP2 interpolated the bands from 747 k-points that symmetry leaves distinct, and misses further points near the edges by about 1 meV. The crystal's lattice planes lie up to 9.5 Å apart, so each k-point near a band edge was put on a line of 12 across the zone, at right angles to those planes. As a check, the sums were repeated with lines of half as many, and with a Fourier series that is smoother from one line to the next, each time with other random shifts. That changes the given tables of Seebeck coefficients and conductivities by 2% or less, with a coefficient's size taken as at least 86 μV/K and at most 500.", "The highest power factor is sought among the dopings of 10¹⁷ to 10²¹ per cm³ that give the coefficient the carriers' own sign, and leave the Fermi level within 0.5 eV of the gap. At 300, 600 and 900 K it is still rising at one of those limits. At 300 K its coefficient is under 100 μV/K in size, so the carriers' own conduction of heat would leave a poor thermoelectric."]}, "run_times": {"this_property": ["r²SCAN single point, 2 runs (12 atoms): 11 s (24 k-points) and 27 s (108 k-points) on 4 vCPUs (AMD EPYC).", "r²SCAN single point with band energies, 2 runs (12 atoms, 24 k-points): 11 s (bands at 45 k-points) and 13 s (bands at 75 k-points) on 16 vCPUs (AMD EPYC).", "r²SCAN single point with band energies (12 atoms, 24 k-points, bands at 11 k-points): 15 s on 4 vCPUs (AMD EPYC).", "r²SCAN+SOC single point with band energies, 6 runs (12 atoms, 24 k-points): from 23 s (bands at 6 k-points) to 1.8 min (bands at 88 k-points) on 16 vCPUs (Intel Xeon), summing to 6.7 min.", "Gaussian-process model of a hybrid's correction to the bands, 3 runs: 2 s each on 4 vCPUs (AMD EPYC), summing to 6 s.", "HSE06+SOC single point with band energies, 2 runs (12 atoms, 10 k-points, light settings): 96 s (bands at 18 k-points) and 3.1 min (bands at 12 k-points) on 16 vCPUs.", "r²SCAN+SOC single point with band energies, 4 runs (12 atoms, 24 k-points): from 57 s (bands at 102 k-points) to 2.3 min (bands at 101 k-points) on 16 vCPUs (Intel Xeon), summing to 6.0 min.", "BoltzTraP2, band interpolation and Boltzmann transport, 3 runs (12 atoms, 14 bands): from 18 s (534 irreducible k-points) to 19 s (747 irreducible k-points) on 4 vCPUs (Intel Xeon), summing to 56 s.", "BoltzTraP2, band interpolation and search for valleys (12 atoms, 14 bands, 348 irreducible k-points): 4 s on 4 vCPUs (Intel Xeon).", "Together these used 4.9 vCPU-hours."]}}